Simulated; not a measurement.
{"formula": "C14H24N6O12S2Zn", "space_group": "P-1", "property": "band gap", "method": {"name": "HSE06, without phonons or spin–orbit coupling, but for the values that name the coupling", "program": "dft", "known_error": ""}, "notes": ["Coordinates of k are in the reciprocal axes of the conventional cell."], "values": {"band_gap_eV": 3.12, "gap_type": "indirect", "valence_top_at": "zone-boundary point k = (0, 0.5, −0.5)", "conduction_bottom_at": "zone-boundary point k = (0.5, 0, −0.5)", "least_direct_gap_eV": 3.22, "least_direct_gap_at": "zone-boundary point k = (0, 0.5, −0.5)", "band_gap_with_spin_orbit_eV": 3.12}, "structure": {"cell": {"a": 5.14, "b": 8.904, "c": 11.667, "alpha": 99.71, "beta": 92.6, "gamma": 101.51}, "sites": [["N", "2i", 0.2314, 0.8631, 0.4515], ["N", "2i", 0.3262, 0.3928, 0.6424], ["N", "2i", 0.4391, 0.9504, 0.2973], ["H", "2i", 0.0629, 0.4282, 0.3272], ["H", "2i", 0.0771, 0.7735, 0.7094], ["H", "2i", 0.1018, 0.6539, 0.8175], ["H", "2i", 0.0926, 0.8768, 0.5118], ["H", "2i", 0.1208, 0.7815, 0.0821], ["H", "2i", 0.1761, 0.3947, 0.695], ["H", "2i", 0.2196, 0.3805, 0.0376], ["H", "2i", 0.3696, 0.5386, 0.1533], ["H", "2i", 0.393, 0.8627, 0.0389], ["H", "2i", 0.3449, 0.4566, 0.5779], ["H", "2i", 0.443, 0.0167, 0.2335], ["H", "2i", 0.428, 0.5788, 0.9246], ["Zn", "1a", 0, 0, 0], ["C", "2i", 0.018, 0.3278, 0.2561], ["C", "2i", 0.241, 0.1705, 0.8105], ["C", "2i", 0.2649, 0.9704, 0.3783], ["C", "2i", 0.3518, 0.738, 0.4466], ["C", "2i", 0.3773, 0.422, 0.1082], ["C", "2i", 0.4196, 0.1681, 0.7151], ["C", "2i", 0.4509, 0.273, 0.64], ["O", "2i", 0.0834, 0.263, 0.8176], ["O", "2i", 0.1427, 0.0781, 0.3883], ["O", "2i", 0.205, 0.8191, 0.0139], ["O", "2i", 0.2635, 0.0778, 0.8812], ["O", "2i", 0.2772, 0.1285, 0.1347], ["O", "2i", 0.2958, 0.6416, 0.5103], ["S", "2i", 0.3303, 0.2912, 0.2102]], "relaxed_in": "r²SCAN+rVV10", "starting_structure": "a measured one from the Crystallography Open Database"}, "ground_state": {"method": "r²SCAN+rVV10", "program": "dft", "energy_above_hull_meV_per_atom": 158, "band_gap_eV": 2.33, "magnetic_order": "none"}, "notes_on_the_results": {"notes": ["Spin–orbit coupling doesn't change the gap in r²SCAN on this structure, and so is taken not to change HSE06's.", "The remaining notes are on the crystal's structure and ground state.", "Its volume ends 6% smaller than in the measured structure from which it began. The calculation leaves out thermal and zero-point expansion."]}, "run_times": {"this_property": ["HSE06 single point with band energies (59 atoms, 20 k-points, bands at 6 k-points): 38 s on 32 vCPUs (Intel Xeon).", "r²SCAN single point, 2 runs (59 atoms): 9 s (20 k-points) and 17 s (96 k-points) on 16 vCPUs.", "r²SCAN single point with band energies, 2 runs (59 atoms, 20 k-points): 20 s (bands at 37 k-points) and 25 s (bands at 81 k-points) on 16 vCPUs (Intel Xeon).", "r²SCAN+SOC single point with band energies (59 atoms, 20 k-points, with a search for the band edges over many further k-points): 36 s on 16 vCPUs (Intel Xeon).", "Together these used 49 vCPU-minutes.", "Of these, the runs added for a study of the band edges with spin–orbit coupling (methods run: r²SCAN, r²SCAN+SOC) used 29 vCPU-minutes.", "A calculation may also rest on runs that weren't added for it."]}}